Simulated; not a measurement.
{"series": "Ions by the loss of OEt from GaClₙ(OEt), in the gas", "what_changes": "the number of Cl ligands, n", "about": "These values are gathered from the members' own records, and the series may have further members that aren't given here. A pair of members is compared in the methods that have both. The methods disagree on it if two put it in opposite orders, each by more than any stated margin, and it's otherwise too close to tell if one is within that margin. Signs are counted likewise. A percentage is null where the mean size is within the margin. Agreement between methods doesn't show that they're right.", "quantities": [{"quantity": "the threshold at 0 K of dissociative attachment, with the electron on what is lost, in eV", "methods_and_checks": ["A threshold is the least energy that an electron has to bring for the parts at rest, with no barrier or resonance calculated, and a negative one means that the step gives out energy. Single points in PySCF, in a triple-zeta basis with diffuse functions (quadruple zeta for CCSD(T)), on ωB97X-D3(BJ) structures, with a shared spin–orbit shift and, unless the value is vertical, zero-point energy. A member may never have been made. Each ion has the lowest form that any start reached. Other isomers weren't searched for, and may lie lower. Thresholds of attachment aren't checked against measurements."], "members": [{"member": "e⁻ + Ga(OEt) → Ga + OEt⁻", "ωB97M-V": 2.44, "PBE0-D3(BJ)": 2.41, "r²SCAN-D4": 2.42, "B2GP-PLYP-D3(BJ)": 2.54, "CCSD(T)": 2.48}, {"member": "e⁻ + GaCl(OEt) → GaCl + OEt⁻", "ωB97M-V": -0.21, "PBE0-D3(BJ)": -0.08, "r²SCAN-D4": 0.0, "B2GP-PLYP-D3(BJ)": -0.07, "CCSD(T)": -0.14}], "agreement": {"margin": 0.05, "all methods": {"on_each_member's_sign": {"agree": 1, "disagree": 0, "too_close_to_tell": 1}, "on_each_pair's_order": {"agree": 1, "disagree": 0}}, "PBE0-D3(BJ) against ωB97M-V": {"on_each_member's_sign": {"agree": 2, "disagree": 0}, "on_each_pair's_order": {"agree": 1, "disagree": 0}, "mean_difference": 0.05, "mean_absolute_difference_as_percent_of_the_mean_size": 6.0, "mean_absolute_difference_in_changes_between_members_as_percent_of_their_mean_size": 6.0}, "r²SCAN-D4 against ωB97M-V": {"on_each_member's_sign": {"agree": 1, "disagree": 0, "too_close_to_tell": 1}, "on_each_pair's_order": {"agree": 1, "disagree": 0}, "mean_difference": 0.095, "mean_absolute_difference_as_percent_of_the_mean_size": 8.7, "mean_absolute_difference_in_changes_between_members_as_percent_of_their_mean_size": 8.7}, "B2GP-PLYP-D3(BJ) against ωB97M-V": {"on_each_member's_sign": {"agree": 2, "disagree": 0}, "on_each_pair's_order": {"agree": 1, "disagree": 0}, "mean_difference": 0.12, "mean_absolute_difference_as_percent_of_the_mean_size": 9.1, "mean_absolute_difference_in_changes_between_members_as_percent_of_their_mean_size": 1.5}, "CCSD(T) against ωB97M-V": {"on_each_member's_sign": {"agree": 2, "disagree": 0}, "on_each_pair's_order": {"agree": 1, "disagree": 0}, "mean_difference": 0.055, "mean_absolute_difference_as_percent_of_the_mean_size": 4.2, "mean_absolute_difference_in_changes_between_members_as_percent_of_their_mean_size": 1.1}}}, {"quantity": "the threshold at 0 K of dissociative ionisation, in eV", "methods_and_checks": ["A threshold is the least energy that an electron has to bring for the parts at rest, with no barrier or resonance calculated, and a negative one means that the step gives out energy. Single points in PySCF, in a triple-zeta basis with diffuse functions (quadruple zeta for CCSD(T)), on ωB97X-D3(BJ) structures, with a shared spin–orbit shift and, unless the value is vertical, zero-point energy. A member may never have been made. Each ion has the lowest form that any start reached. Other isomers weren't searched for, and may lie lower. The check that follows covers only the members that are marked as within it. On 16 measured thresholds of dissociative ionisation (of halomethanes, three hydrides and three carbonyls), ωB97M-V is off by a mean of 0.25 eV (2.1%), which passes the limit of 3% that was set beforehand, as do its trends."], "members": [{"member": "e⁻ + Ga(OEt) → Ga⁺ + OEt + 2 e⁻", "note": "OEt keeps 1 imaginary mode, of up to 64i cm⁻¹, which pushing the atoms that way didn't remove.", "ωB97M-V": 9.9, "PBE0-D3(BJ)": 9.91, "r²SCAN-D4": 10.08, "B2GP-PLYP-D3(BJ)": 10.09, "CCSD(T)": 10.11}, {"member": "e⁻ + GaCl(OEt) → GaCl⁺ + OEt + 2 e⁻", "note": "OEt keeps 1 imaginary mode, of up to 64i cm⁻¹, which pushing the atoms that way didn't remove.", "ωB97M-V": 11.26, "PBE0-D3(BJ)": 11.2, "r²SCAN-D4": 11.33, "B2GP-PLYP-D3(BJ)": 11.38, "CCSD(T)": 11.45}], "agreement": {"margin": 0.05, "all methods": {"on_each_member's_sign": {"agree": 2, "disagree": 0}, "on_each_pair's_order": {"agree": 1, "disagree": 0}}, "PBE0-D3(BJ) against ωB97M-V": {"on_each_member's_sign": {"agree": 2, "disagree": 0}, "on_each_pair's_order": {"agree": 1, "disagree": 0}, "mean_difference": -0.025, "mean_absolute_difference_as_percent_of_the_mean_size": 0.3, "mean_absolute_difference_in_changes_between_members_as_percent_of_their_mean_size": 5.1}, "r²SCAN-D4 against ωB97M-V": {"on_each_member's_sign": {"agree": 2, "disagree": 0}, "on_each_pair's_order": {"agree": 1, "disagree": 0}, "mean_difference": 0.125, "mean_absolute_difference_as_percent_of_the_mean_size": 1.2, "mean_absolute_difference_in_changes_between_members_as_percent_of_their_mean_size": 8.1}, "B2GP-PLYP-D3(BJ) against ωB97M-V": {"on_each_member's_sign": {"agree": 2, "disagree": 0}, "on_each_pair's_order": {"agree": 1, "disagree": 0}, "mean_difference": 0.155, "mean_absolute_difference_as_percent_of_the_mean_size": 1.5, "mean_absolute_difference_in_changes_between_members_as_percent_of_their_mean_size": 5.1}, "CCSD(T) against ωB97M-V": {"on_each_member's_sign": {"agree": 2, "disagree": 0}, "on_each_pair's_order": {"agree": 1, "disagree": 0}, "mean_difference": 0.2, "mean_absolute_difference_as_percent_of_the_mean_size": 1.9, "mean_absolute_difference_in_changes_between_members_as_percent_of_their_mean_size": 1.5}}}, {"quantity": "the threshold at 0 K of dissociative attachment, with the electron on what remains, in eV", "methods_and_checks": ["A threshold is the least energy that an electron has to bring for the parts at rest, with no barrier or resonance calculated, and a negative one means that the step gives out energy. Single points in PySCF, in a triple-zeta basis with diffuse functions (quadruple zeta for CCSD(T)), on ωB97X-D3(BJ) structures, with a shared spin–orbit shift and, unless the value is vertical, zero-point energy. A member may never have been made. Each ion has the lowest form that any start reached. Other isomers weren't searched for, and may lie lower. Thresholds of attachment aren't checked against measurements."], "members": [{"member": "e⁻ + Ga(OEt) → Ga⁻ + OEt", "note": "One determinant may give only part of the spin–orbit lowering of the free Ga⁻, so thresholds that produce it may be too high. OEt keeps 1 imaginary mode, of up to 64i cm⁻¹, which pushing the atoms that way didn't remove.", "ωB97M-V": 3.81, "PBE0-D3(BJ)": 3.54, "r²SCAN-D4": 3.5, "B2GP-PLYP-D3(BJ)": 3.97, "CCSD(T)": 3.88}, {"member": "e⁻ + GaCl(OEt) → GaCl⁻ + OEt", "note": "OEt keeps 1 imaginary mode, of up to 64i cm⁻¹, which pushing the atoms that way didn't remove.", "ωB97M-V": 1.18, "PBE0-D3(BJ)": 1.11, "r²SCAN-D4": 1.18, "B2GP-PLYP-D3(BJ)": 1.38, "CCSD(T)": 1.33}], "agreement": {"margin": 0.05, "all methods": {"on_each_member's_sign": {"agree": 2, "disagree": 0}, "on_each_pair's_order": {"agree": 1, "disagree": 0}}, "PBE0-D3(BJ) against ωB97M-V": {"on_each_member's_sign": {"agree": 2, "disagree": 0}, "on_each_pair's_order": {"agree": 1, "disagree": 0}, "mean_difference": -0.17, "mean_absolute_difference_as_percent_of_the_mean_size": 6.8, "mean_absolute_difference_in_changes_between_members_as_percent_of_their_mean_size": 7.6}, "r²SCAN-D4 against ωB97M-V": {"on_each_member's_sign": {"agree": 2, "disagree": 0}, "on_each_pair's_order": {"agree": 1, "disagree": 0}, "mean_difference": -0.155, "mean_absolute_difference_as_percent_of_the_mean_size": 6.2, "mean_absolute_difference_in_changes_between_members_as_percent_of_their_mean_size": 11.8}, "B2GP-PLYP-D3(BJ) against ωB97M-V": {"on_each_member's_sign": {"agree": 2, "disagree": 0}, "on_each_pair's_order": {"agree": 1, "disagree": 0}, "mean_difference": 0.18, "mean_absolute_difference_as_percent_of_the_mean_size": 7.2, "mean_absolute_difference_in_changes_between_members_as_percent_of_their_mean_size": 1.5}, "CCSD(T) against ωB97M-V": {"on_each_member's_sign": {"agree": 2, "disagree": 0}, "on_each_pair's_order": {"agree": 1, "disagree": 0}, "mean_difference": 0.11, "mean_absolute_difference_as_percent_of_the_mean_size": 4.4, "mean_absolute_difference_in_changes_between_members_as_percent_of_their_mean_size": 3.0}}}]}